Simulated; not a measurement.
{"formula": "MoIrZn", "space_group": "P4mm", "property": "Bader charges", "method": {"name": "r²SCAN, with Bader's analysis of the density", "program": "our DFT code", "known_error": "In our tests on over 100 crystals, our DFT code's and VASP's mean charges of an element differed by 0.01 e in the median, and by about 0.3 e at most, in perchlorates, where our DFT code's match a calculation with all the electrons."}, "notes": ["Sites are numbered by element in the order of the structure's list, and are given only where an element's atoms differ by 0.05 e or more.", "A Bader charge is not an oxidation state: in a salt it's usually smaller, and in an alloy it also counts how the atoms share the space.", "Our own script averages the atoms' charges, and gives any maximum of the density on a bond between two like atoms of a non-metal or metalloid to those atoms.", "Electrons between the atoms, as in an electride, count as an atom's unless the density has a maximum there.", "The values leave out spin–orbit coupling."], "structure": {"cell": {"a": 2.793, "c": 11.074}, "sites": [["Mo", "1a", 0, 0, 0], ["Mo", "1a", 0, 0, 0.3466], ["Ir", "1b", 0.5, 0.5, 0.1668], ["Ir", "1b", 0.5, 0.5, 0.5087], ["Zn", "1a", 0, 0, 0.6686], ["Zn", "1b", 0.5, 0.5, 0.8284]], "relaxed_in": "r²SCAN", "starting_structure": "a calculated one from the Alexandria database"}, "values": {"mean_charges_e": {"Mo": 0.75, "Ir": -0.83, "Zn": 0.08}, "charges_of_unlike_sites_e": {"Mo1": 0.58, "Mo2": 0.93, "Ir1": -0.88, "Ir2": -0.78, "Zn1": 0.27, "Zn2": -0.12}, "mean_basin_volumes_Å3": {"Mo": 13.3, "Ir": 17.1, "Zn": 12.7}}, "ground_state": {"method": "r²SCAN", "program": "our DFT code", "energy_above_hull_meV_per_atom": 58, "magnetic_order": "none"}, "run_times": {"this_property": ["Our DFT code, r²SCAN single point with Bader charges (6 atoms, 972 k-points): 31 s on 4 vCPUs (AMD EPYC)."]}}